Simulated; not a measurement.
{"formula": "CaCu2Ga5", "space_group": "Immm", "property": "Bader charges", "method": {"name": "r²SCAN, with Bader's analysis of the density", "program": "our DFT code", "known_error": "In our tests on over 100 crystals, our DFT code's and VASP's mean charges of an element differed by 0.01 e in the median, and by about 0.3 e at most, in perchlorates, where our DFT code's match a calculation with all the electrons."}, "notes": ["A Bader charge is not an oxidation state: in a salt it's usually smaller, and in an alloy it also counts how the atoms share the space.", "Our own script averages the atoms' charges, and gives any maximum of the density on a bond between two like atoms of a non-metal or metalloid to those atoms.", "Electrons between the atoms, as in an electride, count as an atom's unless the density has a maximum there."], "structure": {"cell": {"a": 3.96, "b": 7.094, "c": 9.697}, "sites": [["Ca", "2a", 0, 0, 0], ["Cu", "4j", 0.5, 0, 0.2534], ["Ga", "2d", 0.5, 0, 0.5], ["Ga", "8l", 0, 0.1914, 0.3513]], "relaxed_in": "r²SCAN", "starting_structure": "a calculated one from the Open Quantum Materials Database"}, "values": {"mean_charges_e": {"Ca": 1.41, "Cu": -0.52, "Ga": -0.07}, "mean_basin_volumes_Å3": {"Ca": 14.4, "Cu": 16.1, "Ga": 17.9}}, "ground_state": {"method": "r²SCAN", "program": "our DFT code", "energy_above_hull_meV_per_atom": 33, "magnetic_order": "none"}, "run_times": {"this_property": ["Our DFT code, r²SCAN single point with Bader charges (8 atoms, 640 k-points): 52 s on 4 vCPUs (Intel Xeon)."]}}